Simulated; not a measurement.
{"formula": "InAlSb2", "space_group": "I-42d", "property": "vacancy", "of": {"defect": "Sb vacancy", "charge": 0}, "method": {"name": "r²SCAN+rVV10 supercell, relaxed in a fixed cell", "program": "dft", "known_error": "In 25 pure metals the vacancy's energy was 0.3 eV from the measured one on average and up to 1.1 eV off, and five vacancies other than O's in compounds with a gap were 0.2 to 1.1 eV too low; no alloy or metallic compound was checked, and of magnetic compounds only two oxides, whose O vacancies were 0.3 and 0.9 eV too high."}, "notes": ["It is in a supercell of 64 atoms that repeats every 12.7 Å.", "In the compound the chemical potential of Sb is at most its element's, and wherever it is lower, the vacancy costs less by as much.", "Only the neutral defect was calculated, though in a crystal with a gap a charged one may cost less.", "The values leave out spin–orbit coupling.", "The remaining notes are on the crystal's structure and ground state.", "Without spin–orbit coupling, a narrow gap in r²SCAN+rVV10 of a compound of Sb, Te, Hg or Tl can be too wide as well as too narrow.", "With spin–orbit coupling a gap in r²SCAN+rVV10 is usually too narrow, so it needn't be nearer the real one than the gap without."], "values": {"formation_energy_with_its_atom_put_in_its_element_eV": 3.32, "the_same_with_no_atom_moved_eV": 3.92, "element_as": "rhombohedral Sb (space group R-3m)", "change_of_net_moment_muB": 0.9}, "structure": {"cell": {"a": 6.335, "c": 12.634}, "sites": [["In", "4a", 0, 0, 0], ["Al", "4b", 0, 0, 0.5], ["Sb", "8d", 0.271, 0.25, 0.125]], "relaxed_in": "r²SCAN+rVV10", "starting_structure": "a calculated one from the Alexandria database"}, "ground_state": {"method": "r²SCAN+rVV10", "program": "dft", "energy_above_hull_meV_per_atom": 0, "magnetic_order": "none"}, "notes_on_the_results": {"notes": ["Relaxing moves the nearest atoms: 2 Al by 0.05 Å outwards on average; 2 In by 0.71 Å inwards on average. The only distance that shortens by 0.4 Å or more, to under 3.6 Å, is In–In, from 4.47 to 3.36 Å.", "The crystal's gap in r²SCAN+rVV10 is 1.09 eV, and the vacancy leaves 1.0 electrons in it, about 0.3 eV above the valence band (from 0.2 to 0.8 eV in this cell), and 3.0 empty states in it, about 0.8 eV above the valence band (from 0.2 to 1.0 eV in this cell). Further empty levels lie down to about 0.2 eV under the conduction band.", "A learned potential (PET-OMat) gave DFT its first guess, and found no other low minimum by pushing the atoms around this vacancy. From the undistorted crystal, DFT reached the same energy."]}, "run_times": {"this_property": ["The learned potential PET-OMat, relaxations of a supercell with a vacancy (63 atoms, 1 defect position): 40 s on 16 vCPUs (AMD EPYC).", "r²SCAN+rVV10 relaxation in a fixed cell, 5 runs (9 k-points): from 63 s (64 atoms, 5 steps) to 3.4 min (63 atoms, spin-polarised, 7 steps) on 16 vCPUs (AMD EPYC), summing to 9.2 min.", "r²SCAN+rVV10 single point, 6 runs (63 atoms, spin-polarised): from 50 s to 2.3 min (both of those: 9 k-points) on 16 vCPUs (AMD EPYC), summing to 9.5 min.", "r²SCAN+rVV10 single point, 2 runs (8 atoms): 10 s (72 k-points) and 12 s (128 k-points) on 4 vCPUs (AMD EPYC).", "Together these used 5.2 vCPU-hours.", "Its runs, timed or not, include those on the perfect crystal, but not any shared ones behind its element's energy."]}}